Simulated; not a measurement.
{"formula": "Cu2Al2Te3Se", "space_group": "C2", "property": "point defect", "of": {"defect": "N on Te's site", "site": ["Te", "4c", 0.2498, 0.7359, 0.7594]}, "method": {"name": "r²SCAN+rVV10 supercell at one k-point, searched from several starting structures in PBEsol, corrected for its size, and set against HSE06's band edges", "program": "VASP 6.6.1, with our DFT code for the band edges and the permittivity, and pydefect 0.10.1 for the correction", "known_error": "Twenty-four acceptors' levels were 0.26 eV from measured ones on average, and mostly too deep; formation energies were 0.5 eV off for Schottky and Frenkel pairs, nearly all in halides, and a like calculation of neutral oxygen vacancies was 0.8 eV off."}, "notes": ["N₂ is taken as no richer than at 1000 K and 1 bar, and all else is at 0 K.", "Only the nearest neighbours are listed, so longer bonds may be left out.", "The remaining notes are on the crystal's structure and ground state.", "r²SCAN+rVV10 puts Cu's and Ag's filled d levels too high, so such a compound's gap is typically 0.6 to 1.1 eV too narrow, and can close."], "structure": {"cell": {"a": 13.076, "b": 5.901, "c": 5.909, "beta": 116.39}, "sites": [["Cu", "4c", 0.1195, 0, 0.8569], ["Al", "4c", 0.1204, 0.474, 0.3827], ["Te", "2a", 0, 0.7421, 0], ["Te", "4c", 0.2498, 0.7359, 0.7594], ["Se", "2b", 0, 0.236, 0.5]], "relaxed_in": "r²SCAN+rVV10", "starting_structure": "a calculated one from the Open Quantum Materials Database"}, "values": {"host_band_gap_eV": 2.05, "stable_charges": [0, -1], "transition_levels": [{"charges": "0/-1", "above_valence_band_eV": 0.06, "below_conduction_band_eV": 1.99, "kind": "shallow acceptor"}], "formation_energy_with_fermi_level_at_valence_band_top_eV": {"0": 3.05, "-1": 3.11}, "formation_energy_with_fermi_level_in_mid_gap_eV": 2.09, "growth_for_these_energies": {"favours_the_defect": "most", "chemical_potentials_from_elements_at_0_K_eV": {"N": -1.97, "Te": -0.05}, "in_equilibrium_with": ["the phases into which the crystal would decompose, in its place", "solid CuAlSe₂ from the Materials Project", "solid CuAlTe₂ from the Materials Project", "solid AlN from the Materials Project", "solid Cu₅Te₄ from our own calculations", "solid CuAl₅Se₈ (structure by analogy)"]}}, "ground_state": {"method": "r²SCAN+rVV10", "program": "our DFT code", "energy_above_hull_meV_per_atom": 13, "magnetic_order": "none"}, "notes_on_the_results": {"notes": ["Charges from +1 to −1 were calculated, in a supercell of 48 atoms whose images lie 11.0 Å apart. There, at one mean-value k-point, away from Γ, VASP relaxed eight defect structures with PBEsol, and then, with r²SCAN+rVV10, the best at each charge that the defect held. A relaxation stops, often at its first step in the second functional, once it is predicted to gain under 4 meV more in the first or 8 meV in the second, and that gain is counted. One that runs out of steps may have up to 50 meV left. The size correction (after Kumagai and Oba) uses a static permittivity of 9.7 to 10.1 by axis. Of two sites it is on the one that is lowest at a charge of −1, by 0.15 eV in PBEsol. Its other charges were started only there, and on another site its levels may differ.", "Aligned by the mean electrostatic potential, HSE06's valence-band top lies 0.53 eV below r²SCAN+rVV10's, and its conduction-band bottom 0.10 eV above r²SCAN+rVV10's, whose gap is 1.42 eV with the supercell's settings. These values leave out spin–orbit coupling, which narrows the ground state's gap by 0.10 eV. Unless it is said below, a deep level stays put while those edges move, so its depth changes by that edge's shift.", "The level (0/−1) is shallow: no deeper state of its hole was found by a search that began in PBEsol, and a hydrogen-like model with a calculated band mass of 0.43 free-electron masses binds it by roughly 0.06 eV.", "At a charge of −1, it has 2 Al at 1.84 Å and 2 Cu at 1.96 to 2.01 Å, where Te had 2 Cu at 2.56 Å and 2 Al at 2.62 Å, and lies 0.4 Å off the site, and one Cu atom has moved 1.1 Å towards the defect's site.", "These energies put the crystal 13 meV per atom above its competing phases of other formulas, which is within the functional's error, so it is taken as level with them, which narrows the chemical potentials' range or fixes them."]}, "run_times": {"this_property": ["Our DFT code, r²SCAN single point, 2 runs (8 atoms): 12 s (48 k-points) and 21 s (200 k-points) on 4 vCPUs (AMD EPYC).", "Our DFT code, r²SCAN single point with band energies, 3 runs (8 atoms): from 11 s (48 k-points, bands at 20 k-points) to 24 s (48 k-points, bands at 106 k-points) on 4 vCPUs (AMD EPYC), summing to 57 s.", "Our DFT code, HSE06 single point with band energies (8 atoms, 75 k-points, bands at 3 k-points): 2.0 min on 16 vCPUs (AMD EPYC).", "Our DFT code, r²SCAN DFPT Γ-point phonons, permittivity and Born charges with their ground state (8 atoms, 128 k-points, further k-points of its own for the field's response): 1.7 min on 16 vCPUs (AMD EPYC).", "pydefect, finite-size charge corrections, 7 runs: 2 to 5 s each on 4 vCPUs, summing to 19 s.", "Its runs, timed or not, include those on the perfect crystal, and any on an element, but not those behind its hull of competing phases."]}}